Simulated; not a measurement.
{"formula": "VPt12In3", "space_group": "P4/mmm", "property": "Bader charges", "method": {"name": "r²SCAN, with Bader's analysis of the density", "program": "our DFT code", "known_error": "In our tests on over 100 crystals, our DFT code's and VASP's mean charges of an element differed by 0.01 e in the median, and by about 0.3 e at most, in perchlorates, where our DFT code's match a calculation with all the electrons."}, "notes": ["A Bader charge is not an oxidation state: in a salt it's usually smaller, and in an alloy it also counts how the atoms share the space.", "Our own script averages the atoms' charges, and gives any maximum of the density on a bond between two like atoms of a non-metal or metalloid to those atoms.", "The values leave out spin–orbit coupling.", "The remaining notes are on the crystal's structure and ground state.", "r²SCAN can give a metal moments that are too large, or that the real one lacks, and can choose the wrong order."], "caution": "Some of these results are doubtful; see the notes after them.", "values": {"mean_charges_e": null}, "structure": {"cell": {"a": 3.982, "c": 15.951}, "sites": [["V", "1a", 0, 0, 0], ["Pt", "1c", 0.5, 0.5, 0], ["Pt", "1d", 0.5, 0.5, 0.5], ["Pt", "2h", 0.5, 0.5, 0.2447], ["Pt", "4i", 0, 0.5, 0.1166], ["Pt", "4i", 0, 0.5, 0.3731], ["In", "1b", 0, 0, 0.5], ["In", "2g", 0, 0, 0.2478]], "relaxed_in": "r²SCAN", "starting_structure": "a calculated one from the Alexandria database"}, "ground_state": {"method": "r²SCAN", "program": "our DFT code", "energy_above_hull_meV_per_atom": 0, "magnetic_order": "ferromagnetic", "kind_of_order_is_decided_in_this_method": false}, "notes_on_the_results": {"notes": ["A run for this analysis departs from the ground state's: a moment differs by 1.29 μB. So one of the two isn't converged, or they are in different states. For that reason its figures, which follow, don't count as the crystal's values.", "Bader charges, in e, as each element's mean: V +1.47, Pt −0.41 and In +1.13.", "The atoms' regions have mean volumes, in Å³, of: V 9.1, Pt 17.1 and In 12.8.", "The remaining notes are on the crystal's structure and ground state.", "The magnetic order is undecided, since the lowest states are too close to rank with confidence."]}, "run_times": {"this_property": ["Our DFT code, r²SCAN single point with Bader charges, 2 runs (16 atoms, 1,152 k-points, spin-polarised): 4.2 to 6.0 min each on 16 vCPUs (AMD EPYC)."]}}